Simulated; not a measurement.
{"formula": "LaVO4", "space_group": "P2_1/c", "property": "the gap's shift by zero-point motion and by warming, and its slope", "method": {"name": "the gap with temperature, starting from the crystal as relaxed in r²SCAN", "program": "VASP 6.6.1; our DFT code; the learned potential PET-MAD; the learned potential PET-OMat", "settings": {"functional": "r2SCAN"}, "run_in": "r²SCAN", "in_general": "Second-order perturbation theory (Allen, Heine and Cardona, non-adiabatic) shifts the ground state's band edges by PBEsol's or r²SCAN's harmonic phonons, corrected for long polar waves. Thermal expansion comes from a learned potential, which relaxes the crystal itself, and its effect from the ground state's method. Anharmonicity, spin–orbit coupling and excitons are omitted. PBE's zero-point shifts mostly lie within 25% of measured ones (Miglio and others, 2020), and slopes are usually too gentle. A run that names no functional takes r²SCAN where the tool allows that for the crystal, and otherwise PBEsol. In our tests on 15 crystals, r²SCAN's zero-point shifts were 40% over measured ones at the median. PBEsol's shifts are ABINIT's or Quantum ESPRESSO 7.5's, with our own pseudopotentials. r²SCAN's are VASP's, from displaced supercells. Our scripts join the sums and work out α, the expansion, supercells' force constants and, outside ABINIT, the longest waves."}, "values": {"zero-point_shift_of_the_gap_with_r²SCAN's_phonons_in_meV": null, "shift_of_the_gap_at_300_K_from_the_static_crystal's_with_r²SCAN's_phonons_in_meV": null, "change_of_the_gap_with_temperature_near_300_K_with_r²SCAN's_phonons_in_meV/K": null, "change_of_the_gap_with_temperature_near_300_K_at_a_fixed_lattice_with_r²SCAN's_phonons_in_meV/K": -1.242, "zero-point_shift_of_the_gap_at_a_fixed_lattice_with_r²SCAN's_phonons_in_meV": -682, "shift_of_the_gap_at_300_K_at_a_fixed_lattice_with_r²SCAN's_phonons_in_meV": -912, "band_gap_at_300_K_with_r²SCAN's_phonons_in_eV": null, "Fröhlich_coupling_α_of_the_more_strongly_coupled_carrier_with_r²SCAN's_phonons": 8.6}, "structure": {"cell": {"a": 6.724, "b": 7.29, "c": 8.4, "beta": 125.73}, "sites": [["La", "4e", 0.1756, 0.1564, 0.2781], ["V", "4e", 0.3138, 0.6649, 0.1988], ["O", "4e", 0.1116, 0.6562, 0.6141], ["O", "4e", 0.1814, 0.0016, 0.7541], ["O", "4e", 0.3424, 0.6054, 0.0181], ["O", "4e", 0.391, 0.2202, 0.1183]], "relaxed_in": "r²SCAN", "starting_structure": "a measured one from the Crystallography Open Database"}, "notes_on_the_results": {"notes": ["The gap with temperature, by the non-adiabatic theory of Allen, Heine and Cardona in VASP, with r²SCAN's electrons and harmonic phonons in the ground state's own cell. Between the ground state's band edges this calculation has a gap of 3.89 eV.", "At a fixed lattice, zero-point motion moves the valence edge (at the zone-boundary point k = (0.5, 0, 0)) by +272 meV and the conduction edge (at a point near k = (0.5, 0.38, 0)) by −410, and so the gap by −682. At 300 K these are +384, −528 and −912 meV.", "For comparison, the long-range field of polar phonons alone would bind a hole by 272 meV (α = 5.3, with ⟨√m⟩² = 3.2 electron masses), and an electron by 444 meV (α = 8.6, with ⟨√m⟩² = 8.6 electron masses). That is Fröhlich's αħω, with ε∞ = 4.2, ε₀ = 15.0 and a mean polar phonon of 52 meV. The Born charges and ε∞ are by perturbation theory in our DFT code, with r²SCAN.", "The phonons' mean energy is 46 meV. The atoms' root mean square displacements along one axis at 0 and 300 K are, in pm: O 6.3 and 10.5; V 3.9 and 7.5; La 3.5 and 8.0.", "The crystal distorts, or has imaginary modes at rest or under a slight strain, in the learned potential PET-MAD, which relaxes the structure in place of DFT. The thermal expansion is left out, since in the learned potential PET-OMat, which relaxes the structure in place of DFT, the crystal's phonons, averaged over its pulls and pushes, have an imaginary mode of 35i cm⁻¹. It may be unstable, or turn so under a slight strain, but a potential can also invent such a mode.", "Without the expansion there are no totals. At a fixed lattice, the gap changes by −1.242 meV/K near 300 K.", "The phonons were calculated in one supercell, of 96 atoms and with one wave vector for its electrons, and interpolated to a mesh of 12×10×10, with a correction for longer polar waves. Halving that mesh moves the shifts at 0 and 300 K by 5 and 8 meV, and the slope by 0.02 meV/K. An electron couples so strongly that it may well trap itself, which this theory leaves out. The sum's broadening, of 20 meV, makes the polar phonons' part of the slope a tenth or two too steep. r²SCAN puts the empty f bands of La too low, so its conduction edge may have more f character than the real one, and shift differently."]}, "run_times": {"this_calculation": ["Our DFT code, r²SCAN single point (24 atoms, 36 k-points): 26 s on 4 vCPUs (Intel Xeon).", "Our DFT code, r²SCAN DFPT permittivity and Born charges with their ground state (24 atoms, 36 k-points, 36-point k-mesh for the density and further k-points of its own for the field's response): 12 s on 16 vCPUs (AMD EPYC).", "The learned potential PET-MAD, relaxation, and quasi-harmonic phonons in supercells (24-atom unit cell): 3.4 min on 16 vCPUs (Intel Xeon).", "The learned potential PET-OMat, relaxation, and quasi-harmonic phonons in supercells (24-atom unit cell): 1.9 min on 16 vCPUs (Intel Xeon)."]}}